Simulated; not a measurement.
{"material": "amorphous SiO₂/largely crystalline HfO₂ with an oxide layer of 75% Mg and 25% La", "family": "dipole layers between amorphous silica and largely crystalline hafnia", "design": {"dopant": "La", "codopant": "Mg", "share": 75}, "added_cations_1e14_per_cm2": {"La": 1.81, "Mg": 5.44}, "method": "Learned potentials made this structure. NEP89 quenched the two films, and PET-MAD relaxed them, and then, with every mass set to 25 u, melted the middle of the stack at 5000 K, held it at 3200 K for 4.5 ps, cooled it to 1400 K in 9 ps and then to 100 K, and relaxed it. r²SCAN at 500 eV (PAW, Γ point, dipole correction) then relaxed it for up to 12 steps, towards 0.12 eV/Å. Atoms tagged 0 stayed where the potentials put them, and those tagged 2 moved as one body. The undoped stacks' and crystalline oxides' values were calculated beforehand in the DFT code, with the same PAW files. A threshold shift is the vacuum step of a blank, which is the same stack with a layer of HfO₂, less this stack's.", "check_against_measurements": "This method missed its check: for six elements, differences between mean shifts were 0.32 V off, where 0.25 was allowed and predicting no change gives 0.44. That supports a large change's direction, and not its size. The other quantities are unchecked.", "limits": "There is no silicon channel, gate metal or fixed charge, and the layer was put at the interface by hand. The potentials have no explicit long-range electrostatics. PET-MAD's energies favour large dipoles more than r²SCAN's do, so it probably exaggerates differences between layers. The slab's free faces can set its gap. The melt's height is fixed by an assumed volume for each oxide, which the added thickness mostly repeats.", "note": "This is one small glass. Its step scatters from glass to glass by 0.6 to 1.2 V, depending on the layer, so only the mean of many is a prediction. A state's shares are as the DFT code divides it among the atoms, and another division would give other shares.", "zero_of_the_shifts": "The blank only adds HfO₂ to HfO₂, which should shift nothing, yet its vacuum step lies 0.26 ± 0.05 V from that of the stack with no layer, for an unknown cause. So the zero of these shifts is unsure by about that much, and those from the blank were mostly more negative than the measured ones.", "threshold_shift_of_all_cells_V": {"mean": -0.414, "standard_error": 0.083, "cells": 127, "mean_from_the_stack_with_no_layer": -0.152}, "r2SCAN": {"vacuum_step_hafnia_less_silica_eV": -1.371, "slab_gap_eV": 4.37, "highest_filled_state_shares": {"Si": 0.01, "O": 0.93, "Hf": 0.02, "Mg": 0.01, "La": 0.02}, "lowest_empty_state_shares": {"Si": 0.0, "O": 0.39, "Hf": 0.6, "Mg": 0.0, "La": 0.0}, "threshold_shift_V": 0.75, "largest_force_left_eV_per_angstrom": 0.05, "dopants": {"La": {"effective_coordination_number": 5.4, "oxygen_bond_angstrom": 2.417, "share_of_its_oxygens_on_Si": 0.55, "share_of_its_oxygens_on_Hf": 0.55}, "Mg": {"effective_coordination_number": 4.62, "oxygen_bond_angstrom": 2.027, "share_of_its_oxygens_on_Si": 0.7, "share_of_its_oxygens_on_Hf": 0.45}}, "Si_O_Si_bridges": 42, "oxygens_on_one_Si": 13, "O_O_bonds": 0}, "structure_from_the_learned_potentials": {"cell_angstrom": [10.5, 10.5, 29.0], "elements": "Si O O Si Si O O O O Si O O O Si O Si O Si O O O O Si O Si Si Si Si O O Si O O O Si Si Si Si O O O O Si O O O Si O O O O O O O O Si O O O O O O O O O Si O Si O Si O Si O O O Hf O O Hf O Hf Hf Hf O O Hf Hf O Hf O O O Hf O Hf O O O O O Hf Hf O O Hf O Hf O O O O O O Hf Hf O O Hf O O O O O Hf O Hf O O O Hf O Hf O O O Hf Hf O O Hf O O O O Mg O La La O Mg O O Mg O Mg Mg O O O O Mg", "tags": "01111010111010101101110001110011001101001000010100111111110111100010000121221121212121122221121111212221221111211112212212112222221221121211212111111111111111111", "positions_angstrom": [[6.169, 8.598, 8.787], [0.581, 10.297, 11.988], [9.822, 3.205, 9.947], [9.771, 0.725, 12.032], [8.875, 6.265, 11.864], [3.147, 6.063, 7.028], [1.313, 3.888, 11.556], [7.966, 6.501, 6.284], [5.682, 8.04, 10.237], [9.252, 0.303, 15.016], [8.812, 6.667, 13.491], [3.481, 0.656, 8.447], [7.681, 3.526, 14.152], [1.668, 5.991, 7.718], [6.612, 8.457, 12.809], [1.436, 3.488, 6.419], [4.742, 6.892, 12.35], [1.298, 8.985, 12.659], [7.749, 8.847, 8.978], [2.271, 6.114, 16.191], [5.115, 1.016, 10.482], [3.782, 4.667, 11.373], [9.06, 3.06, 6.764], [9.16, 4.525, 7.409], [2.323, 1.757, 8.635], [10.233, 3.569, 11.471], [6.149, 3.338, 13.811], [2.796, 3.41, 11.144], [2.502, 4.258, 5.406], [5.231, 5.897, 5.628], [9.021, 8.079, 9.564], [9.202, 4.603, 12.146], [0.892, 1.212, 9.157], [1.892, 6.64, 9.198], [6.182, 7.388, 11.66], [1.904, 5.168, 14.926], [6.396, 6.218, 6.772], [0.922, 7.337, 10.303], [6.425, 4.864, 7.709], [9.197, 1.808, 7.798], [9.407, 9.31, 15.728], [5.918, 7.503, 7.627], [6.14, 3.351, 7.132], [2.119, 2.193, 7.083], [5.834, 2.175, 8.201], [2.867, 2.94, 9.598], [3.899, 4.96, 6.055], [2.89, 5.578, 13.697], [10.445, 3.09, 5.824], [4.702, 3.563, 6.383], [5.324, 4.721, 13.614], [1.807, 7.994, 11.487], [10.382, 6.281, 10.991], [10.056, 2.252, 12.425], [7.217, 6.117, 11.458], [4.793, 1.421, 12.022], [5.932, 2.495, 12.449], [9.181, 0.76, 10.48], [7.493, 2.953, 6.249], [3.324, 2.189, 12.068], [8.718, 7.964, 11.195], [0.08, 8.567, 9.58], [2.491, 9.395, 13.636], [9.209, 6.753, 8.616], [0.376, 6.528, 6.797], [5.028, 0.92, 8.866], [8.831, 0.126, 13.34], [9.854, 1.72, 9.28], [5.696, 10.062, 8.366], [9.309, 6.097, 7.167], [1.32, 4.409, 7.778], [4.177, 5.428, 12.742], [7.413, 10.177, 21.777], [0.358, 9.295, 18.04], [2.159, 2.442, 23.542], [5.663, 3.813, 22.067], [9.261, 3.941, 16.176], [4.205, 6.012, 17.988], [3.915, 6.397, 23.17], [2.134, 8.764, 19.936], [2.163, 3.812, 22.069], [5.584, 9.769, 17.913], [9.162, 9.063, 22.07], [5.417, 10.13, 16.01], [5.666, 5.251, 23.593], [7.647, 2.221, 19.472], [0.277, 7.592, 19.284], [7.412, 7.651, 21.585], [0.415, 6.398, 23.17], [0.41, 7.65, 21.585], [9.163, 7.693, 23.543], [5.644, 8.724, 19.883], [2.222, 10.181, 18.283], [5.665, 0.002, 23.592], [2.414, 4.955, 17.802], [7.34, 8.616, 17.785], [10.117, 6.685, 17.328], [1.353, 1.599, 17.632], [2.16, 7.692, 23.545], [7.024, 0.534, 18.639], [2.162, 9.062, 22.071], [7.415, 6.398, 23.169], [3.908, 7.65, 21.586], [7.24, 3.37, 17.894], [0.413, 1.149, 23.167], [0.413, 10.176, 21.779], [0.567, 2.387, 19.373], [5.656, 3.259, 19.931], [2.129, 1.038, 19.894], [4.192, 0.814, 18.257], [0.409, 2.4, 21.583], [3.971, 3.505, 17.853], [0.562, 4.013, 18.034], [9.191, 4.991, 17.95], [7.407, 7.368, 19.473], [9.163, 0.001, 23.593], [3.906, 2.4, 21.584], [5.713, 4.785, 18.475], [0.415, 4.927, 21.78], [2.164, 0.0, 23.594], [2.262, 3.65, 19.905], [5.66, 2.443, 23.538], [1.964, 6.363, 19.182], [3.868, 7.395, 19.492], [2.166, 5.25, 23.594], [3.913, 1.149, 23.168], [9.16, 2.443, 23.539], [3.913, 4.926, 21.779], [5.661, 7.692, 23.541], [9.163, 3.814, 22.067], [0.188, 1.038, 15.009], [7.414, 1.149, 23.166], [3.912, 10.176, 21.78], [9.417, 1.171, 18.997], [3.815, 8.721, 18.021], [5.662, 9.064, 22.069], [3.74, 2.291, 19.541], [7.408, 2.402, 21.582], [9.191, 3.58, 19.844], [8.859, 9.983, 17.905], [9.164, 5.252, 23.593], [9.023, 8.88, 19.794], [7.414, 4.929, 21.777], [0.202, 8.476, 13.755], [10.136, 7.204, 15.255], [5.641, 2.666, 15.216], [3.713, 1.684, 15.913], [4.666, 8.9, 14.244], [4.749, 0.295, 13.135], [9.152, 4.696, 14.207], [5.722, 6.142, 19.95], [2.597, 10.199, 16.28], [0.409, 2.712, 16.216], [7.301, 5.913, 17.927], [1.191, 9.813, 15.117], [7.579, 2.797, 16.011], [9.207, 6.316, 19.68], [2.089, 3.645, 15.553], [0.395, 5.481, 14.529], [8.31, 0.974, 16.141], [8.551, 8.604, 13.114]]}, "structure_after_r2SCAN": {"cell_angstrom": [10.5, 10.5, 29.0], "elements": "Si O O Si Si O O O O Si O O O Si O Si O Si O O O O Si O Si Si Si Si O O Si O O O Si Si Si Si O O O O Si O O O Si O O O O O O O O Si O O O O O O O O O Si O Si O Si O Si O O O Hf O O Hf O Hf Hf Hf O O Hf Hf O Hf O O O Hf O Hf O O O O O Hf Hf O O Hf O Hf O O O O O O Hf Hf O O Hf O O O O O Hf O Hf O O O Hf O Hf O O O Hf Hf O O Hf O O O O Mg O La La O Mg O O Mg O Mg Mg O O O O Mg", "tags": "01111010111010101101110001110011001101001000010100111111110111100010000121221121212121122221121111212221221111211112212212112222221221121211212111111111111111111", "positions_angstrom": [[6.169, 8.598, 8.787], [0.691, 10.424, 11.862], [9.876, 3.235, 9.872], [9.869, 0.821, 11.962], [8.958, 6.357, 11.808], [3.147, 6.063, 7.028], [1.401, 4.032, 11.422], [7.966, 6.501, 6.284], [5.675, 8.073, 10.225], [9.437, 0.366, 14.866], [8.897, 6.73, 13.445], [3.481, 0.656, 8.447], [7.869, 3.543, 13.915], [1.668, 5.991, 7.718], [6.693, 8.562, 12.74], [1.436, 3.488, 6.419], [4.846, 6.966, 12.309], [1.405, 9.101, 12.502], [7.749, 8.847, 8.978], [2.458, 6.194, 15.939], [5.085, 0.975, 10.493], [3.95, 4.737, 11.179], [9.06, 3.06, 6.764], [9.16, 4.525, 7.409], [2.323, 1.757, 8.635], [10.331, 3.658, 11.36], [6.324, 3.404, 13.629], [2.882, 3.527, 11.043], [2.502, 4.258, 5.406], [5.231, 5.897, 5.628], [9.047, 8.108, 9.521], [9.283, 4.69, 12.006], [0.892, 1.212, 9.157], [1.892, 6.64, 9.198], [6.269, 7.466, 11.618], [2.059, 5.225, 14.703], [6.396, 6.218, 6.772], [0.971, 7.446, 10.238], [6.425, 4.864, 7.709], [9.197, 1.808, 7.798], [9.587, 9.366, 15.548], [5.918, 7.503, 7.627], [6.14, 3.351, 7.132], [2.119, 2.193, 7.083], [5.834, 2.175, 8.201], [2.914, 2.958, 9.537], [3.899, 4.96, 6.055], [3.01, 5.565, 13.454], [10.445, 3.09, 5.824], [4.702, 3.563, 6.383], [5.488, 4.783, 13.454], [1.933, 8.152, 11.315], [10.472, 6.421, 10.999], [10.195, 2.348, 12.334], [7.299, 6.203, 11.404], [4.822, 1.522, 11.996], [6.037, 2.553, 12.286], [9.166, 0.804, 10.471], [7.493, 2.953, 6.249], [3.386, 2.348, 12.04], [8.78, 8.048, 11.159], [0.094, 8.624, 9.475], [2.602, 9.462, 13.477], [9.209, 6.753, 8.616], [0.376, 6.528, 6.797], [5.028, 0.92, 8.866], [8.942, 0.212, 13.242], [9.854, 1.72, 9.28], [5.696, 10.062, 8.366], [9.309, 6.097, 7.167], [1.32, 4.409, 7.778], [4.335, 5.465, 12.571], [7.699, 10.184, 21.468], [0.66, 9.32, 17.727], [2.446, 2.448, 23.233], [5.95, 3.82, 21.758], [9.486, 3.962, 15.929], [4.463, 6.024, 17.67], [4.201, 6.404, 22.861], [2.429, 8.773, 19.629], [2.449, 3.818, 21.76], [5.872, 9.808, 17.672], [9.449, 9.07, 21.76], [5.748, 10.162, 15.776], [5.952, 5.258, 23.284], [7.927, 2.25, 19.191], [0.556, 7.595, 18.965], [7.698, 7.658, 21.276], [0.701, 6.405, 22.861], [0.696, 7.657, 21.276], [9.449, 7.7, 23.234], [5.924, 8.725, 19.596], [2.533, 10.19, 18.016], [5.951, 0.008, 23.283], [2.68, 4.954, 17.499], [7.618, 8.636, 17.522], [10.36, 6.715, 17.074], [1.684, 1.633, 17.345], [2.446, 7.698, 23.236], [7.307, 0.536, 18.454], [2.448, 9.069, 21.762], [7.701, 6.405, 22.86], [4.194, 7.657, 21.277], [7.523, 3.408, 17.637], [0.699, 1.156, 22.858], [0.699, 10.183, 21.47], [0.857, 2.402, 19.081], [5.93, 3.286, 19.63], [2.412, 1.058, 19.613], [4.474, 0.822, 17.985], [0.695, 2.407, 21.274], [4.24, 3.52, 17.552], [0.815, 4.029, 17.753], [9.441, 4.996, 17.712], [7.675, 7.376, 19.174], [9.449, 0.008, 23.284], [4.193, 2.407, 21.275], [5.974, 4.804, 18.163], [0.701, 4.934, 21.471], [2.45, 0.007, 23.284], [2.545, 3.678, 19.597], [5.947, 2.45, 23.229], [2.235, 6.377, 18.879], [4.137, 7.394, 19.185], [2.452, 5.257, 23.285], [4.2, 1.156, 22.859], [9.446, 2.45, 23.23], [4.2, 4.933, 21.47], [5.947, 7.699, 23.232], [9.45, 3.821, 21.758], [0.389, 1.06, 14.835], [7.7, 1.156, 22.857], [4.199, 10.183, 21.47], [9.708, 1.219, 18.696], [4.121, 8.724, 17.725], [5.949, 9.071, 21.76], [4.019, 2.317, 19.234], [7.695, 2.409, 21.273], [9.472, 3.609, 19.558], [9.134, 10.003, 17.679], [9.45, 5.258, 23.284], [9.321, 8.894, 19.502], [7.7, 4.936, 21.468], [0.312, 8.535, 13.564], [10.293, 7.221, 15.031], [5.857, 2.774, 15.066], [3.927, 1.709, 15.597], [4.748, 8.958, 14.162], [4.74, 0.547, 13.254], [9.31, 4.738, 14.048], [5.985, 6.147, 19.638], [2.895, 10.172, 16.007], [0.637, 2.749, 15.982], [7.567, 5.939, 17.624], [1.347, 9.813, 15.011], [7.797, 2.835, 15.773], [9.478, 6.333, 19.408], [2.295, 3.725, 15.36], [0.555, 5.518, 14.299], [8.527, 1.043, 15.997], [8.632, 8.685, 13.069]]}, "run_times": ["melt and quench of 2 cells with the learned potential PET-MAD, 64 runs (161 atoms): 1,964 to 5,217 s each on 4 vCPUs (AMD EPYC, Intel Xeon).", "r²SCAN relaxation, 127 runs (161 atoms): 102 to 968 s each on 16 vCPUs (AMD EPYC, Intel Xeon).", "HSE06 single point, 4 runs (161 atoms): 380 to 702 s each on 16 vCPUs (AMD EPYC, Intel Xeon)."]}